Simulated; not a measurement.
{"material": "amorphous SiO₂/largely crystalline HfO₂ with an oxide layer of 75% Pr and 25% Gd", "family": "dipole layers between amorphous silica and largely crystalline hafnia", "design": {"dopant": "Pr", "codopant": "Gd", "share": 25}, "added_cations_1e14_per_cm2": {"Gd": 1.81, "Pr": 5.44}, "method": "Learned potentials made this structure. NEP89 quenched the two films, and PET-MAD relaxed them, and then, with every mass set to 25 u, melted the middle of the stack at 5000 K, held it at 3200 K for 4.5 ps, cooled it to 1400 K in 9 ps and then to 100 K, and relaxed it. r²SCAN in VASP at 420 eV (PAW, Γ point, dipole correction) then relaxed it for up to 12 steps, towards 0.12 eV/Å. Atoms tagged 0 stayed where the potentials put them, and those tagged 2 moved as one body. A threshold shift is the vacuum step of a blank, which is the same stack with a layer of HfO₂, less this stack's. The learned potential is poor for open 4f shells, so it melted Y in place of Gd, and only the DFT relaxation tells the two apart. There Gd is trivalent, with its 4f electrons held in the core, so their levels are left out of the gap. The learned potential is poor for open 4f shells, so it melted La in place of Pr, and only the DFT relaxation tells the two apart. There Pr is trivalent, with its 4f electrons held in the core, so their levels are left out of the gap. Our DFT code has no PAW file of Eu, Gd or Yb with 4f in the core, so VASP calculated these cells. The undoped ones are our DFT code's.", "check_against_measurements": "This method missed its check: for six elements, differences between mean shifts were 0.32 V off, where 0.25 was allowed and predicting no change gives 0.44. That supports a large change's direction, and not its size. The other quantities are unchecked. Measured with Gd alone, in other stacks: about −0.35 V from a cap of unknown dose, though +0.11 V without the gate's silicon overlayer (Caraveo-Frescas et al., Applied Physics Letters, 2012). No measured shift was compared for Pr.", "limits": "There is no silicon channel, gate metal or fixed charge, and the layer was put at the interface by hand. The potentials have no explicit long-range electrostatics. PET-MAD's energies favour large dipoles more than r²SCAN's do, so it probably exaggerates differences between layers. The slab's free faces can set its gap. The melt's height is fixed by an assumed volume for each oxide, which the added thickness mostly repeats.", "note": "This is one small glass. Its step scatters from glass to glass by 0.6 to 1.2 V, depending on the layer, so only the mean of many is a prediction. A state's shares are of its weight inside VASP's PAW spheres, and another division would give other shares.", "caution": "Some of these results are doubtful; see the notes after them.", "zero_of_the_shifts": "The blank only adds HfO₂ to HfO₂, which should shift nothing, yet its vacuum step lies 0.26 ± 0.05 V from that of the stack with no layer, for an unknown cause. So the zero of these shifts is unsure by about that much, and those from the blank were mostly more negative than the measured ones.", "threshold_shift_of_all_cells_V": {"mean": -0.551, "standard_error": 0.065, "cells": 128, "mean_from_the_stack_with_no_layer": -0.287}, "r2SCAN": {"vacuum_step_hafnia_less_silica_eV": -1.769, "slab_gap_eV": 4.366, "highest_filled_state_shares": {"Si": 0.0, "O": 0.97, "Hf": 0.0, "Pr": 0.0, "Gd": 0.03}, "lowest_empty_state_shares": {"Si": 0.0, "O": 0.14, "Hf": 0.86, "Pr": 0.0, "Gd": 0.0}, "threshold_shift_V": -0.148, "largest_force_left_eV_per_angstrom": 0.113, "dopants": {"Gd": {"effective_coordination_number": 6.3, "oxygen_bond_angstrom": 2.305, "share_of_its_oxygens_on_Si": 0.67, "share_of_its_oxygens_on_Hf": 0.42}, "Pr": {"effective_coordination_number": 6.05, "oxygen_bond_angstrom": 2.446, "share_of_its_oxygens_on_Si": 0.42, "share_of_its_oxygens_on_Hf": 0.54}}, "Si_O_Si_bridges": 42, "oxygens_on_one_Si": 12, "O_O_bonds": 0}, "structure_from_the_learned_potentials": {"cell_angstrom": [10.5, 10.5, 29.0], "elements": "Si Si O O Si O Si O O O O O Si O O O Si O O O O Si O O Si O O O O O Si O O O O O O Si O O Si O O O Si O O O O O O Si O Si O O O Si O Si Si O Si Si Si Si Si O Si O Si O O O O Hf O Hf O O Hf O O Hf Hf Hf O Hf Hf O Hf O O O O O O O O Hf Hf O O O Hf Hf O Hf O O O O O Hf O O Hf Hf O O O Hf O O O O O Hf O O O Hf Hf O O O O Hf Hf Hf O O O O O O Pr Pr Pr Gd Pr O O O O O Gd O Pr O O O O Pr", "tags": "11101100101010010100111100111001100011101110011100100000011110100000011022212222111112112111122221212221221222112112221111211121112221221121212111111111111111111111", "positions_angstrom": [[2.318, 7.624, 11.474], [2.025, 5.162, 10.129], [9.271, 8.215, 12.632], [8.092, 8.083, 7.657], [0.288, 3.065, 8.94], [8.65, 4.381, 11.0], [3.524, 4.917, 7.682], [3.116, 3.634, 6.738], [2.91, 0.799, 10.426], [4.098, 6.416, 5.191], [1.682, 6.872, 12.847], [0.769, 2.7, 5.761], [2.462, 0.12, 11.828], [2.774, 8.664, 6.161], [2.64, 6.227, 7.323], [7.534, 1.554, 9.712], [5.498, 5.743, 5.823], [0.726, 4.574, 9.367], [1.29, 6.825, 5.235], [4.812, 10.078, 5.755], [5.065, 9.842, 10.385], [2.431, 5.395, 13.109], [1.761, 6.758, 10.225], [6.9, 6.837, 16.588], [6.309, 0.128, 5.949], [5.06, 5.32, 7.329], [7.584, 6.928, 11.077], [3.886, 7.539, 11.502], [3.313, 4.693, 9.265], [6.863, 2.955, 7.392], [2.055, 2.389, 6.718], [5.046, 1.715, 9.051], [3.849, 10.337, 12.668], [10.346, 6.828, 7.576], [1.585, 2.335, 8.276], [8.13, 5.674, 8.67], [10.374, 3.517, 16.07], [7.639, 0.774, 11.153], [6.33, 0.675, 12.121], [6.619, 6.899, 5.767], [9.447, 3.069, 11.598], [10.318, 2.444, 10.348], [9.538, 7.764, 9.861], [3.594, 10.123, 8.19], [2.75, 7.057, 5.93], [6.106, 5.011, 10.633], [3.932, 5.6, 13.65], [8.13, 9.748, 10.866], [6.418, 1.572, 5.19], [9.166, 7.465, 5.335], [8.572, 1.758, 12.039], [3.431, 10.082, 6.583], [10.021, 4.987, 5.824], [7.791, 7.989, 6.049], [2.642, 0.963, 6.22], [6.151, 4.342, 5.215], [6.517, 0.387, 7.534], [5.29, 9.901, 12.026], [1.729, 9.134, 11.595], [4.183, 0.394, 9.483], [6.66, 5.476, 15.658], [9.66, 3.036, 7.745], [7.59, 5.401, 10.26], [9.029, 7.041, 8.496], [10.364, 6.546, 5.965], [6.956, 3.012, 5.759], [6.589, 1.735, 8.419], [8.534, 3.008, 5.362], [9.867, 3.431, 6.17], [2.28, 4.623, 11.671], [8.65, 8.219, 11.156], [7.341, 9.453, 5.496], [5.961, 7.433, 23.804], [8.353, 9.182, 21.797], [3.153, 0.432, 23.752], [5.52, 3.988, 18.505], [5.632, 2.182, 21.993], [9.77, 0.428, 22.282], [5.96, 0.433, 23.805], [3.104, 9.183, 21.795], [2.944, 9.116, 16.362], [9.38, 5.386, 18.045], [1.73, 0.423, 19.996], [2.919, 2.161, 19.635], [0.297, 3.835, 18.108], [7.105, 9.182, 23.382], [1.724, 7.432, 19.588], [8.15, 2.22, 19.678], [4.519, 7.432, 22.278], [1.71, 4.722, 14.404], [2.92, 9.198, 19.697], [1.536, 2.056, 17.979], [6.983, 3.828, 19.979], [5.632, 5.682, 21.992], [3.103, 2.183, 21.795], [0.711, 0.429, 23.808], [3.103, 5.685, 21.795], [4.354, 2.184, 18.179], [8.401, 3.933, 23.756], [8.262, 5.509, 19.704], [1.856, 5.679, 23.382], [5.96, 3.933, 23.806], [0.381, 9.181, 21.995], [4.056, 5.657, 18.134], [7.106, 5.681, 23.383], [1.856, 2.18, 23.382], [6.835, 2.393, 17.958], [7.105, 2.181, 23.383], [0.711, 3.93, 23.81], [3.152, 3.932, 23.751], [9.104, 7.42, 20.017], [4.294, 7.527, 20.021], [8.353, 2.183, 21.798], [5.383, 7.404, 18.086], [2.256, 10.452, 15.171], [3.153, 7.432, 23.754], [9.769, 7.43, 22.283], [4.52, 3.933, 22.278], [4.27, 0.415, 20.121], [9.558, 3.848, 20.088], [7.028, 0.528, 19.76], [2.73, 5.688, 19.639], [0.381, 5.68, 21.996], [6.541, 0.109, 16.45], [9.45, 7.669, 15.372], [1.72, 3.92, 19.722], [0.38, 2.18, 21.998], [5.678, 0.503, 18.249], [4.245, 3.933, 20.117], [1.629, 9.457, 17.889], [0.713, 7.43, 23.807], [1.858, 9.179, 23.382], [9.769, 3.93, 22.283], [9.442, 9.502, 18.078], [8.402, 7.432, 23.757], [8.402, 0.431, 23.755], [6.483, 5.894, 18.886], [8.255, 9.304, 19.682], [4.52, 0.434, 22.28], [0.336, 0.48, 18.543], [5.631, 9.183, 21.992], [9.549, 0.473, 20.184], [8.353, 5.684, 21.798], [7.86, 4.374, 15.568], [6.705, 6.215, 14.19], [6.646, 8.826, 18.643], [7.268, 8.537, 15.012], [9.77, 5.293, 14.571], [0.376, 9.164, 14.04], [5.548, 6.456, 12.256], [1.147, 2.087, 14.635], [1.36, 0.874, 12.684], [10.135, 3.534, 12.983], [4.423, 7.644, 16.224], [1.558, 5.379, 17.589], [4.188, 9.433, 18.028], [3.242, 5.749, 15.988], [5.387, 4.662, 16.291], [8.186, 1.973, 15.99], [5.985, 8.691, 12.856], [1.778, 7.62, 15.814], [9.845, 0.615, 15.04], [9.45, 2.029, 18.091], [0.082, 7.424, 17.641]]}, "structure_after_r2SCAN": {"cell_angstrom": [10.5, 10.5, 29.0], "elements": "Si Si O O Si O Si O O O O O Si O O O Si O O O O Si O O Si O O O O O Si O O O O O O Si O O Si O O O Si O O O O O O Si O Si O O O Si O Si Si O Si Si Si Si Si O Si O Si O O O O Hf O Hf O O Hf O O Hf Hf Hf O Hf Hf O Hf O O O O O O O O Hf Hf O O O Hf Hf O Hf O O O O O Hf O O Hf Hf O O O Hf O O O O O Hf O O O Hf Hf O O O O Hf Hf Hf O O O O O O Pr Pr Pr Gd Pr O O O O O Gd O Pr O O O O Pr", "tags": "11101100101010010100111100111001100011101110011100100000011110100000011022212222111112112111122221212221221222112112221111211121112221221121212111111111111111111111", "positions_angstrom": [[2.267, 7.636, 11.318], [1.954, 5.167, 10.025], [9.153, 8.296, 12.628], [8.092, 8.083, 7.657], [0.276, 3.036, 8.924], [8.671, 4.346, 10.994], [3.524, 4.917, 7.682], [3.116, 3.634, 6.738], [2.911, 0.834, 10.368], [4.098, 6.416, 5.191], [1.654, 6.864, 12.7], [0.769, 2.7, 5.761], [2.431, 0.115, 11.727], [2.774, 8.664, 6.161], [2.64, 6.227, 7.323], [7.539, 1.573, 9.702], [5.498, 5.743, 5.823], [0.658, 4.57, 9.289], [1.29, 6.825, 5.235], [4.812, 10.078, 5.755], [5.093, 9.863, 10.303], [2.399, 5.381, 12.943], [1.684, 6.761, 10.095], [7.019, 6.727, 16.276], [6.309, 0.128, 5.949], [5.06, 5.32, 7.329], [7.595, 6.895, 11.019], [3.833, 7.581, 11.314], [3.288, 4.688, 9.252], [6.863, 2.955, 7.392], [2.055, 2.389, 6.718], [5.044, 1.748, 9.028], [3.814, 10.278, 12.555], [10.346, 6.828, 7.576], [1.585, 2.335, 8.276], [8.13, 5.674, 8.67], [10.46, 3.478, 15.842], [7.61, 0.775, 11.126], [6.288, 0.688, 12.078], [6.619, 6.899, 5.767], [9.461, 3.02, 11.572], [10.319, 2.394, 10.323], [9.539, 7.787, 9.857], [3.594, 10.123, 8.19], [2.75, 7.057, 5.93], [6.127, 4.936, 10.525], [3.921, 5.577, 13.422], [8.068, 9.747, 10.799], [6.418, 1.572, 5.19], [9.166, 7.465, 5.335], [8.553, 1.732, 12.034], [3.431, 10.082, 6.583], [10.021, 4.987, 5.824], [7.791, 7.989, 6.049], [2.642, 0.963, 6.22], [6.151, 4.342, 5.215], [6.517, 0.387, 7.534], [5.276, 9.892, 11.94], [1.67, 9.14, 11.477], [4.19, 0.425, 9.445], [6.759, 5.383, 15.34], [9.66, 3.036, 7.745], [7.617, 5.35, 10.227], [9.029, 7.041, 8.496], [10.364, 6.546, 5.965], [6.956, 3.012, 5.759], [6.589, 1.735, 8.419], [8.534, 3.008, 5.362], [9.867, 3.431, 6.17], [2.172, 4.594, 11.548], [8.599, 8.231, 11.119], [7.341, 9.453, 5.496], [6.14, 7.389, 23.381], [8.533, 9.138, 21.374], [3.333, 0.388, 23.329], [5.686, 3.941, 18.138], [5.811, 2.138, 21.57], [9.95, 0.384, 21.859], [6.14, 0.389, 23.382], [3.283, 9.139, 21.372], [3.123, 9.092, 16.03], [9.531, 5.361, 17.648], [1.905, 0.401, 19.585], [3.085, 2.11, 19.23], [0.427, 3.799, 17.811], [7.284, 9.138, 22.959], [1.933, 7.396, 19.241], [8.304, 2.165, 19.293], [4.698, 7.388, 21.855], [1.748, 4.685, 14.254], [3.093, 9.168, 19.31], [1.691, 2.034, 17.566], [7.167, 3.788, 19.57], [5.811, 5.638, 21.569], [3.282, 2.139, 21.372], [0.891, 0.385, 23.385], [3.282, 5.641, 21.372], [4.514, 2.134, 17.788], [8.581, 3.889, 23.333], [8.42, 5.479, 19.295], [2.036, 5.635, 22.96], [6.14, 3.889, 23.383], [0.561, 9.137, 21.572], [4.234, 5.618, 17.816], [7.285, 5.637, 22.96], [2.036, 2.136, 22.96], [6.981, 2.327, 17.6], [7.285, 2.137, 22.96], [0.89, 3.886, 23.388], [3.331, 3.888, 23.328], [9.295, 7.376, 19.604], [4.487, 7.521, 19.644], [8.532, 2.139, 21.375], [5.551, 7.363, 17.756], [2.412, 10.47, 14.937], [3.332, 7.388, 23.331], [9.948, 7.386, 21.86], [4.699, 3.889, 21.855], [4.451, 0.382, 19.732], [9.722, 3.817, 19.687], [7.215, 0.47, 19.353], [2.876, 5.619, 19.264], [0.56, 5.636, 21.573], [6.717, 0.055, 16.078], [9.626, 7.583, 15.192], [1.891, 3.836, 19.383], [0.56, 2.136, 21.575], [5.858, 0.454, 17.859], [4.415, 3.872, 19.725], [1.808, 9.406, 17.553], [0.892, 7.386, 23.384], [2.037, 9.135, 22.959], [9.948, 3.886, 21.86], [9.624, 9.461, 17.704], [8.581, 7.388, 23.334], [8.582, 0.387, 23.332], [6.63, 5.858, 18.564], [8.434, 9.262, 19.274], [4.7, 0.39, 21.857], [0.503, 0.438, 18.13], [5.811, 9.139, 21.569], [9.733, 0.421, 19.784], [8.532, 5.64, 21.375], [7.936, 4.26, 15.266], [6.804, 6.129, 13.889], [6.832, 8.78, 18.246], [7.423, 8.436, 14.718], [9.862, 5.252, 14.45], [0.49, 9.127, 13.907], [5.505, 6.428, 12.048], [1.296, 2.063, 14.512], [1.326, 0.865, 12.569], [10.192, 3.461, 12.932], [4.587, 7.611, 15.91], [1.705, 5.352, 17.343], [4.364, 9.42, 17.667], [3.359, 5.722, 15.712], [5.486, 4.572, 15.966], [8.33, 1.924, 15.667], [5.983, 8.668, 12.723], [1.911, 7.636, 15.499], [10.061, 0.542, 14.961], [9.606, 1.975, 17.749], [0.269, 7.395, 17.355]]}, "notes_on_the_results": {"known_limit": "Where our DFT code holds a lanthanide's 4f shell in the core, it uses pslibrary's PAW files with an added f projector. That projector was set by agreement with VASP, so a repeat in VASP isn't wholly independent. "}, "run_times": ["melt and quench of 2 cells with the learned potential PET-MAD, 64 runs (164 atoms): 1,934 to 5,823 s each on 4 vCPUs (AMD EPYC, Intel Xeon).", "r²SCAN relaxation in VASP, 128 runs (164 atoms): 898 to 4,539 s each on 16 vCPUs (AMD EPYC, Intel Xeon).", "HSE06 single point in VASP, 4 runs (164 atoms): 1,324 to 2,390 s each on 16 vCPUs (AMD EPYC, Intel Xeon)."]}